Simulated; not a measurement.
{"formula": "CuPN2", "space_group": "I-42d", "property": "point defect", "of": {"defect": "Ce on Cu's site"}, "method": {"name": "r²SCAN supercell at one k-point, searched from several starting structures in PBEsol, corrected for its size, and set against HSE06's band edges", "program": "VASP 6.6.1, with our DFT code for the band edges and the permittivity, and pydefect 0.10.1 for the correction", "known_error": "Levels of a 4f shell weren't checked against measurement, but in r²SCAN Eu's lay 1.1 and 2.9 eV nearer the valence band, in two crystals, than an empirical model of spectra puts them; formation energies were 0.5 eV off for Schottky and Frenkel pairs, nearly all in halides, and a like calculation of neutral oxygen vacancies was 0.8 eV off."}, "notes": ["Charges from +3 to −3 were calculated, in a supercell of 96 atoms whose images lie 9.9 Å apart. There, at one mean-value k-point, away from Γ, VASP relaxed 23 defect structures with PBEsol, and then, with r²SCAN, the best at each charge that the defect held. A relaxation stops, often at its first step in the second functional, once it is predicted to gain under 4 meV more in the first or 8 meV in the second, and that gain is counted. One that runs out of steps may have up to 50 meV left. The size correction (after Kumagai and Oba) uses a static permittivity of 10.3 to 10.4 by axis.", "Each charge's spin was chosen in PBEsol, at a k-point that splits degenerate levels, so a higher one may be the true one. Only the nearest neighbours are listed, so longer bonds may be left out.", "The remaining notes are on the crystal's structure and ground state.", "The gap in r²SCAN is typically 20 to 30% too narrow, by our tests."], "caution": "Some of these results are doubtful; see the notes after them.", "values": {"stable_charges": null, "transition_levels": null, "formation_energy_with_fermi_level_at_valence_band_top_eV": null, "formation_energy_with_fermi_level_in_mid_gap_eV": null}, "structure": {"cell": {"a": 4.461, "c": 7.692}, "sites": [["Cu", "4a", 0, 0, 0], ["P", "4b", 0, 0, 0.5], ["N", "8d", 0.3341, 0.25, 0.125]], "relaxed_in": "r²SCAN", "starting_structure": "a calculated one from the Materials Project"}, "ground_state": {"method": "r²SCAN", "program": "our DFT code", "energy_above_hull_meV_per_atom": 16, "magnetic_order": "none"}, "notes_on_the_results": {"notes": ["The band edges are HSE06's, by our DFT code, 3.3 eV apart. Aligned by the mean electrostatic potential, HSE06's valence-band top lies 1.15 eV below r²SCAN's, and its conduction-band bottom 0.01 eV below r²SCAN's, whose gap is 2.14 eV with the supercell's settings. Unless it is said below, a deep level stays put while those edges move, so its depth changes by that edge's shift.", "The defect's levels aren't settled, since at a charge of +2 a run didn't finish or didn't settle.", "The study goes on without counting those runs of the defect, so none of the numbers below is settled. As the Fermi level rises through the gap, the defect's charge goes from +3 to +2, then +1, then 0. (+3/+2) lies 0.66 eV above the valence-band top and 2.63 eV below the conduction-band bottom. (+2/+1) lies 2.63 eV above the valence-band top and 0.65 eV below the conduction-band bottom. (+1/0) lies 2.66 eV above the valence-band top and 0.63 eV below the conduction-band bottom.", "At a charge of +3, it has 4 N at 2.28 Å, where Cu had 4 N at 2.09 Å. At a charge of +2, with one unpaired electron and 96% of the atoms' spin on one Ce, it has 4 N at 2.31 Å, where Cu had 4 N at 2.09 Å. At a charge of +1, with two unpaired electrons and 82% of the atoms' spin on one Ce, it has 4 N at 2.33 Å, where Cu had 4 N at 2.09 Å. At a charge of 0, with one unpaired electron and 93% of the atoms' spin on one Ce, it has 4 N at 2.18 to 2.44 Å and 1 P at 2.62 Å, where Cu had 4 N at 2.09 Å, and lies 0.3 Å off the site.", "Formation energy, not settled: 5.47 eV with the Fermi level in mid-gap (1.53 eV at the valence-band top and 7.48 eV at the conduction-band bottom), with chemical potentials, counted from the elements at 0 K, of −5.70 eV for Ce and 0.00 eV for Cu, in equilibrium with elemental Cu, solid P₃N₅ from the Materials Project and solid Ce₂P₃N₇ from OQMD. By these energies the crystal can't form from N₂ at 1000 K and 1 bar (−1.03 eV for N), so, of the growths that its competing phases allow, the one that needs the least of that gas is taken, whether or not it is the best. These energies put the crystal 14 meV per atom above its competing phases of other formulas, which is within the functional's error, so it is taken as level with them, which narrows the chemical potentials' range or fixes them.", "At a charge of +3 the defect can capture an electron from the conduction-band bottom, which frees 2.63 eV. Its luminescence isn't settled, since its levels aren't, so these numbers are only for information. The atoms then move, by 0.5 amu^½ Å in mass-weighted distance, and give 0.13 eV to phonons, so the emission peaks at 2.50 eV. Of that relaxation, 0.11 eV is the correction for the cell's size, mostly for the ions' polarisation beyond it. The motion and its forces are only those within the cell. They relax too little within the cell for the phonons' energy to be told from noise, but by a classical estimate the band is 0.19 eV wide at half its height at 300 K. As it came, that energy is 264 meV, for a Huang–Rhys factor of 0.5, which is only for information. The two states' parabolas cross 12.2 eV up, which is the classical barrier to capture without light. Any error in HSE06's gap passes into these energies.", "At a charge of +2 at least one starting structure didn't settle, or rearranged the whole cell, and is left out. Where Ce has a partly filled d or f shell, its levels are less sure, since r²SCAN misplaces such a shell. Spin–orbit coupling is left out, though it is strong in the f shell of Ce."]}, "run_times": {"this_property": ["Our DFT code, r²SCAN single point (8 atoms, 5×5×5 k-mesh): 5 s on 4 vCPUs (AMD EPYC).", "Our DFT code, HSE06 single point with band energies (8 atoms, 5×5×5 k-mesh, bands at 2 k-points): 12 s on 16 vCPUs (AMD EPYC).", "Our DFT code, r²SCAN single point with band energies (8 atoms, 245 k-points, bands at 4 k-points): 7 s on 4 vCPUs (AMD EPYC).", "Our DFT code, r²SCAN DFPT Γ-point phonons, permittivity and Born charges with their ground state (8 atoms, 200 k-points, further k-points of its own for the field's response): 14 s on 16 vCPUs (AMD EPYC).", "pydefect, finite-size charge corrections, 26 runs: 2 to 4 s each on 4 vCPUs, summing to 67 s.", "Its runs, timed or not, include those on the perfect crystal, and any on an element, but not those behind its hull of competing phases."]}}